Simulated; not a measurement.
{"formula": "MnSn2SbS5", "space_group": "Cmc2_1", "property": "Mössbauer parameters", "of": {"nucleus": "119Sn"}, "method": {"name": "r²SCAN+rVV10", "program": "dft", "known_error": "In our tests its isomer shifts missed 27 measured ones by 0.12 mm/s on average, and its splittings were typically a quarter off, and too large for tin(II)."}, "notes": ["The parameters are for atoms at rest. Velocities are for the γ ray of 23.87 keV. The splitting has the sign of eQVzz, for the excited level's tabulated quadrupole moment Q of −132 mb (Stone, IAEA, INDC(NDS)-0833, 2021). A site's number counts its element's sites in the structure's order.", "The hyperfine field rests on the calculated magnetic order, leaves out its orbital and dipolar parts, and isn't given as a value. At Sb in Pd₂MnSb it was 15% too large (Phys. Rev. C 13, OSTI 7362589).", "The isomer shift is against CaSnO₃ or SnO₂, from the density at the nucleus by a straight line that is fitted to the measured shifts of 27 sites. How well it ranks similar crystals hasn't been tested.", "Spin–orbit coupling is left out, which can move the gradients at and beside Sn and Sb. In our tests it moved some heavy elements' by next to nothing, and Bi's in Bi₂Se₃ by over half.", "The gradients are those of the magnetic state, whose order, uneven filling of the orbitals or slight distortion can give a site a gradient or an asymmetry that the structure's symmetry forbids.", "The remaining notes are on the crystal's structure and ground state.", "A non-collinear magnetic order, of which none was calculated, may be lower.", "r²SCAN+rVV10 can give a metal moments that are too large, or that the real one lacks, and can choose the wrong order."], "caution": "The crystal's structure or ground state is in some doubt; see the notes after the results.", "structure": {"cell": {"a": 3.874, "b": 17.596, "c": 12.485}, "sites": [["Mn", "4a", 0, 0.0628, 0], ["Sn", "4a", 0, 0.3592, 0.3138], ["Sn", "4a", 0, 0.3979, 0.9707], ["Sb", "4a", 0, 0.3045, 0.6802], ["S", "4a", 0, 0.0284, 0.3694], ["S", "4a", 0, 0.1598, 0.6686], ["S", "4a", 0, 0.192, 0.0289], ["S", "4a", 0, 0.2167, 0.3307], ["S", "4a", 0, 0.4761, 0.5902]], "relaxed_in": "r²SCAN+rVV10", "starting_structure": "a calculated one from the Alexandria database"}, "values": {"sites": {"Sn1": {"isomer_shift_mm_per_s": 3.1, "quadrupole_splitting_mm_per_s": 1.6, "Vzz_1e21_V_per_m2": -19.3, "asymmetry": 0.04, "Vzz_axis": "at 31° to its shortest bond (to S)", "contact_hyperfine_field_T": null}, "Sn2": {"isomer_shift_mm_per_s": 3.5, "quadrupole_splitting_mm_per_s": 0.84, "Vzz_1e21_V_per_m2": -9.7, "asymmetry": 0.56, "Vzz_axis": "at 53° to its shortest bond (to S)", "contact_hyperfine_field_T": null}}, "mean_isomer_shift_mm_per_s": 3.3}, "ground_state": {"method": "r²SCAN+rVV10", "program": "dft", "energy_above_hull_meV_per_atom": 118, "magnetic_order": "antiferromagnetic"}, "notes_on_the_results": {"notes": ["At Sn1 the calculation gives a contact hyperfine field of size 0.1 T.", "At Sn2 the calculation gives a contact hyperfine field of size 5.3 T.", "By Löwdin's projections, Sn1's valence shell holds 1.76 s and 1.86 p electrons, of which the p orbital along the axis of Vzz holds 0.77 electrons, and the two across it 0.55 each on average; Sn2's valence shell holds 1.83 s and 1.70 p electrons, of which the p orbital along the axis of Vzz holds 0.65 electrons, and the two across it 0.52 each on average. These counts move charge from anions to cations, so they compare only between sites with like neighbours, and to about 0.03 electron. In our tests such counts followed large changes of a gradient, but not always those of about 10%. In a few test crystals an s electron was worth about +3.6 mm/s of shift, and a p electron −0.4.", "The remaining notes are on the crystal's structure and ground state.", "Against the structure on which the magnetic orders were first compared, the lowest one's relaxation strains the crystal by up to 1.2% and shifts atoms by up to 0.09 Å.", "The ground state's bands, in r²SCAN+rVV10, touch or overlap only slightly, and that functional can close a real gap."]}, "run_times": {"this_property": ["r²SCAN+rVV10 single point with electric field gradients, 2 runs (36 atoms, spin-polarised): 2.1 min (60 k-points) and 3.4 min (120 k-points) on 16 vCPUs (AMD EPYC).", "r²SCAN+rVV10 single point (36 atoms, 160 k-points, spin-polarised): 8.9 min on 16 vCPUs (AMD EPYC).", "Together these used 3.8 vCPU-hours."]}}